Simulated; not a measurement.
{"material": "amorphous HfO₂", "defect": "Be in place of Hf", "method": "These results are calculated by density functional theory, in the hybrid HSE06 unless a key names another functional. The film is modelled by 6 periodic cells, with no surface, which were chosen from 12 for a low energy and a wide gap. First the learned potential PET-MAD-S 1.6 quenched them from the melt at about 70 K/ps, with springs to keep hot anions from pairing. r²SCAN then aged each by keeping whichever of over 100 local disturbances lowered it, and r²SCAN+rVV10 relaxed it to zero stress. Plain r²SCAN then relaxed its atoms once more. Each site is a random Hf atom of a cell. The film only relaxes about the defect, and isn't melted or annealed with it, so an impurity that was there during growth may be bonded otherwise. Our plane-wave PAW DFT code relaxed each charge at fixed volume and spin, first in r²SCAN (500 eV) from distorted starts and from the neighbouring charges' structures, and then in HSE06 (450 eV) from the best of those, at Γ. Spin–orbit coupling and zero-point motion are left out. Charged cells have Kumagai and Oba's correction, and vertical levels that of Gake et al., both in our own code, with the film's dielectric constants from perturbation theory in r²SCAN, at Γ in one to three of its cells.", "known_error": "In our tests, mostly on vacancies, H and main-group guests in oxides and nitrides, a site's thermodynamic level in HSE06 moved by 0.05 eV in VASP at the same structures (root mean square), by 0.2 in a cell four times as large, and by 0.2 with 60% more starts, which moved a mean of six sites by 0.1. Most hardly moved, and a few by 1 eV or more. Those starts moved HSE06's vertical levels by 0.4 eV, and formation energies in both HSE06 and r²SCAN by 0.2, apart from two sites in Si₃N₄. Where we compared them, HSE06's gaps of such cells lay from about 1.5 eV under measured ones (SiO₂ and AlN) to about 1 over (Nb₂O₅), so whether a level near an edge is in a real film's gap isn't settled.", "check_against_measurements": "In HSE06, eleven vertical levels in amorphous oxides were 0.9 eV from measured absorption, photoemission and detrapping energies (root mean square), which misses our bar of 0.6, though an absorption also has the attraction that these leave out. The error in a change was 1.2 eV, against 2.1 for predicting none. HSE06's thermodynamic levels in two silicate glasses failed against redox potentials in melts: under 80% of pairs were in order, and changes were worse than predicting none. A melt compensates each charge and these cells don't, and the errors follow the defect's charge, by about 1 eV for each unit.", "definitions": "A level is the Fermi level at which two relaxed charges are equal in energy, whatever barrier lies between them. A vertical level keeps the atoms of its first charge, and has no attraction between electron and hole. Each method's edges are its own highest filled and lowest empty levels of the same cell with nothing added. They can be tail states, and they and the film's own traps can lie on the miscoordinated atoms that a fast quench leaves. U is the level at which a charge gains an electron less that at which it loses one. It is given only at sites where every carrier is on or beside the defect, and the spin on the Be changes in both steps with no bond between anions made or broken, so its mean needn't be the difference of the mean levels. A carrier counts as spread if under about half of it lies in a sphere of 15 atoms' volume. So small a cell can't hold a shallow, hydrogen-like state. A state with no unpaired electron is spin-restricted. Each method has its own state of each charge, which is the lowest that it found, except that one with a spread carrier has to be 0.7 eV lower to count, and one with a carrier trapped elsewhere 0.5 eV. Charges that weren't tried can be lower, as the film itself can trap further carriers. A bond is any contact within 0.45 Å of the covalent radii's sum that no third atom bridges at over 80°. Formation energies have the Fermi level at the method's own valence edge, and exchange atoms with hcp Be and hcp Hf. They leave out what the glass itself gained, where undoing the defect shows a gain. If the Be held all the change, its formal valence would be the charge plus 4.", "charges_tried": ["0", "−1", "−2"], "sites": 6, "levels": [{"charges": "0/−1", "above_valence_edge_in_hse06_ev": {"mean": 2.45, "standard_deviation": 0.23, "sites": 6}, "below_conduction_edge_in_hse06_ev": {"mean": 3.17, "standard_deviation": 0.3, "sites": 6}, "above_valence_edge_by_site_in_hse06_ev": [2.33, 2.74, 2.22, 2.19, 2.59, 2.61], "above_valence_edge_where_all_carriers_are_on_or_beside_the_defect_in_hse06_ev": {"mean": 2.5, "standard_deviation": 0.21, "sites": 5}, "above_valence_edge_in_r2scan_ev": {"mean": 1.42, "standard_deviation": 0.21, "sites": 6}, "notes_on_hse06": ["At 5 of the 6 sites the spin changes on the atoms beside the Be, and hardly on the Be itself.", "At 1 of the 6 sites a carrier lies mainly on the film's atoms beyond the defect's first neighbours at charge 0, in a trap that the film has anyway or that the defect made."]}, {"charges": "−1/−2", "above_valence_edge_in_hse06_ev": {"mean": 1.33, "standard_deviation": 0.39, "sites": 6}, "below_conduction_edge_in_hse06_ev": {"mean": 4.29, "standard_deviation": 0.31, "sites": 6}, "above_valence_edge_by_site_in_hse06_ev": [1.15, 1.0, 1.82, 1.25, 1.82, 0.94], "above_valence_edge_in_r2scan_ev": {"mean": 0.65, "standard_deviation": 0.33, "sites": 6}, "notes_on_hse06": ["At all 6 sites the spin changes on the atoms beside the Be, and hardly on the Be itself."]}, {"charges": "0/−2", "above_valence_edge_in_hse06_ev": {"mean": 1.89, "standard_deviation": 0.19, "sites": 6}, "below_conduction_edge_in_hse06_ev": {"mean": 3.73, "standard_deviation": 0.16, "sites": 6}, "above_valence_edge_by_site_in_hse06_ev": [1.74, 1.87, 2.02, 1.72, 2.2, 1.78], "above_valence_edge_where_all_carriers_are_on_or_beside_the_defect_in_hse06_ev": {"mean": 1.92, "standard_deviation": 0.19, "sites": 5}, "above_valence_edge_in_r2scan_ev": {"mean": 1.03, "standard_deviation": 0.18, "sites": 6}, "notes_on_hse06": ["At 1 of the 6 sites a carrier lies mainly on the film's atoms beyond the defect's first neighbours at charge 0, in a trap that the film has anyway or that the defect made."]}], "vertical_levels": [{"from_charge": "−1", "to_charge": "−2", "above_valence_edge_in_hse06_ev": {"mean": 3.33, "standard_deviation": 0.38, "sites": 6}, "below_conduction_edge_in_hse06_ev": {"mean": 2.29, "standard_deviation": 0.3, "sites": 6}, "above_valence_edge_by_site_in_hse06_ev": [3.58, 3.09, 3.8, 2.84, 3.6, 3.06]}, {"from_charge": "−2", "to_charge": "−1", "above_valence_edge_in_hse06_ev": {"mean": 0.38, "standard_deviation": 0.04, "sites": 2}, "below_conduction_edge_in_hse06_ev": {"mean": 5.36, "standard_deviation": 0.07, "sites": 2}, "above_valence_edge_by_site_in_hse06_ev": [null, null, 0.35, null, 0.4, null], "notes_on_hse06": ["At 4 of the 6 sites there is no value, as a carrier lay away from the defect, the orbital nearest the gap wasn't the defect's, the changed state wasn't found on it, or a calculation failed. The mean leaves such sites out."]}], "states_in_hse06": [{"charge": "0", "sites_by_where_its_carriers_lie": {"on or beside the defect": 5, "some trapped elsewhere in the film": 1}, "sites_where_it_is_the_lowest_of_the_charges_tried_somewhere_in_the_gap": 6, "sites_by_unpaired_electrons": {"0": 6}, "sites_with_a_new_bond_between_anions": {"O–O": 6}, "the_guests_spin_and_bonds_are_of": "the 5 of these sites with no carrier elsewhere", "bonds_of_the_added_Be": {"O": {"mean_number": 3.8, "mean_length_angstrom": 1.65}}, "formation_energy_in_r2scan_ev": {"mean": 6.55, "standard_deviation": 0.93, "sites": 6}}, {"charge": "−1", "sites_by_where_its_carriers_lie": {"on or beside the defect": 6}, "sites_where_it_is_the_lowest_of_the_charges_tried_somewhere_in_the_gap": 0, "sites_by_unpaired_electrons": {"1": 6}, "sites_by_element_with_most_spin": {"O": 6}, "spin_on_the_added_Be_where_the_state_has_unpaired_electrons": {"mean": 0.0, "standard_deviation": 0.0, "sites": 6}, "bonds_of_the_added_Be": {"O": {"mean_number": 3.5, "mean_length_angstrom": 1.62}}, "formation_energy_in_r2scan_ev": {"mean": 7.96, "standard_deviation": 0.78, "sites": 6}}, {"charge": "−2", "sites_where_it_is_the_lowest_of_the_charges_tried_somewhere_in_the_gap": 6, "sites_by_unpaired_electrons": {"0": 6}, "bonds_of_the_added_Be": {"O": {"mean_number": 3.3, "mean_length_angstrom": 1.61}}, "formation_energy_in_r2scan_ev": {"mean": 8.61, "standard_deviation": 0.75, "sites": 6}}], "film": {"cells": 6, "atoms_in_a_cell": {"Hf": 36, "O": 72}, "atoms_of_all_its_cells_by_number_of_bonds_in_r2scan": {"Hf": {"5": 4, "6": 77, "7": 113, "8": 20, "9": 2}, "O": {"2": 9, "3": 265, "4": 152, "5": 6}}, "density_in_r2scan_rvv10_g_per_cm3": 9.64, "static_dielectric_constant_in_r2scan": 19.14, "electronic_dielectric_constant_in_r2scan": 4.52, "gap_in_hse06_ev": 5.62, "gap_in_r2scan_ev": 4.49, "cells_found_to_trap_one_hole_stably_with_nothing_added_in_hse06": "6 of 6", "level_of_that_hole_above_valence_edge_in_hse06_ev": {"mean": 1.0, "standard_deviation": 0.14, "sites": 6}, "cells_found_to_trap_one_electron_stably_with_nothing_added_in_hse06": "5 of 5", "level_of_that_electron_above_valence_edge_in_hse06_ev": {"mean": 5.04, "standard_deviation": 0.13, "sites": 5}}, "run_times": ["a batch of r²SCAN relaxations in our DFT code, 97 runs (108 atoms): 16 to 850 s each on 16 vCPUs (AMD EPYC).", "a batch of HSE06 relaxations in our DFT code, 43 runs (108 atoms): 60 to 1,391 s each on 16 vCPUs (AMD EPYC).", "a batch of HSE06 single points in our DFT code, 6 runs (108 atoms): 56 to 387 s each on 16 vCPUs (AMD EPYC, Intel Xeon)."]}